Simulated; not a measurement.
{"formula": "CaZrO3", "space_group": "R3c", "property": "electric field gradients and quadrupole couplings", "method": {"name": "r²SCAN", "program": "dft", "known_error": "In our tests on 74 crystals, 83 quadrupole couplings of various elements lay typically 10% from the measured ones, and within 25% four times in five, though small ones can be far off."}, "notes": ["The gradients are for atoms at rest. Vzz is the tensor's principal value of largest size. A coupling is the size of eQVzz/h, for the isotope's tabulated quadrupole moment Q (Stone, IAEA, INDC(NDS)-0833, 2021).", "The remaining notes are on the crystal's structure and ground state.", "The gap in r²SCAN is typically 20 to 30% too narrow, by our tests."], "structure": {"cell": {"a": 5.653, "c": 14.361}, "sites": [["Ca", "6a", 0, 0, 0], ["Zr", "6a", 0, 0, 0.2253], ["O", "18b", 0.075, 0.3481, 0.2942]], "relaxed_in": "r²SCAN", "starting_structure": "a calculated one from the Open Quantum Materials Database"}, "values": {"sites": {"Ca": {"Vzz_1e21_V_per_m2": 2.81, "asymmetry": 0.0, "isotope": "43Ca", "quadrupole_coupling_size_MHz": 2.77, "highest_NQR_line_MHz": 0.594}, "Zr": {"Vzz_1e21_V_per_m2": 3.07, "asymmetry": 0.0, "isotope": "91Zr", "quadrupole_coupling_size_MHz": 13.0, "highest_NQR_line_MHz": 3.91}, "O": {"Vzz_1e21_V_per_m2": -0.77, "asymmetry": 0.57, "Vzz_axis": "at right angles to c", "isotope": "17O", "quadrupole_coupling_size_MHz": 0.476, "highest_NQR_line_MHz": 0.135}}}, "ground_state": {"method": "r²SCAN", "program": "dft", "energy_above_hull_meV_per_atom": 12, "magnetic_order": "none"}, "notes_on_the_results": {"notes": ["By Löwdin's projections, O's p orbital along the axis of Vzz holds 1.69 electrons, and the two across it 1.67 each on average. These counts move charge from anions to cations, so they compare only between sites with like neighbours, and to about 0.03 electron. In our tests an imbalance of under 0.2 electron followed the gradient poorly.", "The remaining notes are on the crystal's structure and ground state.", "The crystal lies 12 meV per atom above another structure of this formula, a measured one (COD 1532747) in space group Pnma."]}, "run_times": {"this_property": ["r²SCAN single point with electric field gradients (10 atoms, 7×7×7 k-mesh): 8 s on 4 vCPUs (AMD EPYC).", "r²SCAN single point (10 atoms, 7×7×7 k-mesh): 12 s on 4 vCPUs (AMD EPYC).", "Together these used 80 vCPU-seconds."]}}